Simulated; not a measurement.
{"material": "amorphous Y₀.₇Ta₀.₃O₁.₈ on GaN", "family": "amorphous insulators on GaN and silicon carbide", "design": {"channel": "GaN", "host": "Y", "guest": "Ta", "share": 0.3, "nitrogen": 0}, "what": "one periodic stack of partly crystallised Y₀.₇Ta₀.₃O₁.₈ and GaN(0001), with two interfaces", "formula": "Ga120Ta11Y25H18N120O74", "method": "Quenched from the melt with the learned potential PET-MAD, and partly relaxed in r²SCAN with the channel's inner planes held. The barriers use this stack's line-up, HSE06 edges for the channel, and dielectric-dependent PBE0 edges for the vibrating glass. The channel is two mirrored halves, whose backs are capped with hydrogen and face each other across a gap.", "check_against_measurements": {"summary": "Barriers for holes were compared with 18 photoemission values from three groups, mostly of simple oxides on GaN. A change of insulator within one group's values was 0.63 eV off, against 1.03 eV for predicting no change, but among the metal oxides alone it was hardly better than predicting no change. Barriers for electrons failed the same check (1.6 eV off, no better than no change), and oxynitrides, the interface's own dipole and the other properties are unchecked.", "properties": {"barrier for holes": {"bar": "missed, with an error in a change of 0.63 eV, where 0.5 was allowed and predicting no change gives 1.03", "least_change_taken_as_resolved": "0.65 eV"}}, "failed": {"barrier for electrons": "an error in a change of 1.63 eV, against a bar of 0.50 and 1.60 for predicting no change"}}, "known_limit": "Against 12 measured cases on GaN and SiC, ten of this method's conduction edges were within about 0.8 eV, as often high as low. MgO's was about 3 eV too low, and that of an oxide of Al and Ti 1.5 eV too high. So a change in the barrier for electrons between insulators was no better than predicting none.", "caveats": ["By our own rule, a cell is partly crystallised if its cations' strongest Bragg peak is over half a perfect crystal's. Glassy ones have 0.15 to 0.4 of it, and some lie between.", "The hybrid's gaps of these glasses can miss those of real films by about 2 eV either way. Silica's is 9.9 eV against a measured 8.9 (Afanas'ev and Stesmans, 2000), and MgO's barriers on GaN are 2.3 eV for holes and 0.1 for electrons, against a measured 1.2 and 2.8 (Supardan and colleagues, 2019)."], "quench_ps": 13.8, "partly_crystallised": true, "strongest_bragg_peak_of_the_cations": 0.503, "barriers_ev": {"electrons": 1.107, "holes": 1.612}, "r2scan_gap_at_one_k_point_ev": 2.262, "largest_force_left_ev_angstrom": 0.095, "structure_from_learned_potential": {"lattice_angstrom": [[9.567, 5.524, 0.0], [-9.567, 5.524, 0.0], [0.0, 0.0, 45.19]], "sites_fractional": [["Ga", 0.9993, 0.5078, 0.6206], ["Ga", 0.1672, 0.8398, 0.6209], ["Ga", 0.0011, 0.0051, 0.6205], ["Ga", 0.1681, 0.3384, 0.6244], ["Ga", 0.3341, 0.6705, 0.6199], ["Ga", 0.3352, 0.1742, 0.6222], ["Ga", 0.5017, 0.5076, 0.6209], ["Ga", 0.6722, 0.8433, 0.6198], ["Ga", 0.4957, 0.0022, 0.6202], ["Ga", 0.6684, 0.3437, 0.6227], ["Ga", 0.8315, 0.6724, 0.6197], ["Ga", 0.8385, 0.1731, 0.6219], ["N", 0.1681, 0.673, 0.607], ["N", 0.3323, 0.0064, 0.6065], ["N", 0.1688, 0.1737, 0.6074], ["N", 0.3327, 0.5037, 0.6072], ["N", 0.5008, 0.8381, 0.6065], ["N", 0.502, 0.3396, 0.6074], ["N", 0.6666, 0.6735, 0.606], ["N", 0.8372, 0.0085, 0.6058], ["N", 0.6669, 0.1724, 0.609], ["N", 0.8323, 0.5044, 0.6064], ["N", 0.0008, 0.837, 0.6067], ["N", 0.0022, 0.341, 0.6077], ["Ga", 0.1667, 0.6674, 0.5635], ["Ga", 0.333, 0.0011, 0.5635], ["Ga", 0.1673, 0.1682, 0.5642], ["Ga", 0.3327, 0.4996, 0.5639], ["Ga", 0.5002, 0.8338, 0.5633], ["Ga", 0.5004, 0.3339, 0.564], ["Ga", 0.6664, 0.6672, 0.5632], ["Ga", 0.8342, 0.0014, 0.5632], ["Ga", 0.6673, 0.168, 0.5644], ["Ga", 0.8328, 0.4999, 0.5634], ["Ga", 0.0003, 0.8339, 0.5634], ["Ga", 0.0009, 0.3341, 0.5643], ["N", 0.0, 0.5, 0.5493], ["N", 0.1667, 0.8333, 0.5493], ["N", 0.0, 0.0, 0.5493], ["N", 0.1667, 0.3333, 0.5493], ["N", 0.3333, 0.6667, 0.5493], ["N", 0.3333, 0.1667, 0.5493], ["N", 0.5, 0.5, 0.5493], ["N", 0.6667, 0.8333, 0.5493], ["N", 0.5, 0.0, 0.5493], ["N", 0.6667, 0.3333, 0.5493], ["N", 0.8333, 0.6667, 0.5493], ["N", 0.8333, 0.1667, 0.5493], ["Ga", 0.0, 0.5, 0.5059], ["Ga", 0.1667, 0.8333, 0.5059], ["Ga", 0.0, 0.0, 0.5059], ["Ga", 0.1667, 0.3333, 0.5059], ["Ga", 0.3333, 0.6667, 0.5059], ["Ga", 0.3333, 0.1667, 0.5059], ["Ga", 0.5, 0.5, 0.5059], ["Ga", 0.6667, 0.8333, 0.5059], ["Ga", 0.5, 0.0, 0.5059], ["Ga", 0.6667, 0.3333, 0.5059], ["Ga", 0.8333, 0.6667, 0.5059], ["Ga", 0.8333, 0.1667, 0.5059], ["N", 0.1667, 0.6667, 0.4918], ["N", 0.3333, 1.0, 0.4918], ["N", 0.1667, 0.1667, 0.4918], ["N", 0.3333, 0.5, 0.4918], ["N", 0.5, 0.8333, 0.4918], ["N", 0.5, 0.3333, 0.4918], ["N", 0.6667, 0.6667, 0.4918], ["N", 0.8333, 1.0, 0.4918], ["N", 0.6667, 0.1667, 0.4918], ["N", 0.8333, 0.5, 0.4918], ["N", 0.0, 0.8333, 0.4918], ["N", 1.0, 0.3333, 0.4918], ["Ga", 0.1667, 0.6667, 0.4485], ["Ga", 0.3333, 1.0, 0.4485], ["Ga", 0.1667, 0.1667, 0.4485], ["Ga", 0.3333, 0.5, 0.4485], ["Ga", 0.5, 0.8333, 0.4485], ["Ga", 0.5, 0.3333, 0.4485], ["Ga", 0.6667, 0.6667, 0.4485], ["Ga", 0.8333, 1.0, 0.4485], ["Ga", 0.6667, 0.1667, 0.4485], ["Ga", 0.8333, 0.5, 0.4485], ["Ga", 0.0, 0.8333, 0.4485], ["Ga", 1.0, 0.3333, 0.4485], ["N", 0.0, 0.5, 0.4343], ["N", 0.1667, 0.8333, 0.4343], ["N", 0.0, 0.0, 0.4343], ["N", 0.1667, 0.3333, 0.4343], ["N", 0.3333, 0.6667, 0.4343], ["N", 0.3333, 0.1667, 0.4343], ["N", 0.5, 0.5, 0.4343], ["N", 0.6667, 0.8333, 0.4343], ["N", 0.5, 0.0, 0.4343], ["N", 0.6667, 0.3333, 0.4343], ["N", 0.8333, 0.6667, 0.4343], ["N", 0.8333, 0.1667, 0.4343], ["Ga", 0.0, 0.5, 0.391], ["Ga", 0.1667, 0.8333, 0.391], ["Ga", 0.0, 0.0, 0.391], ["Ga", 0.1667, 0.3333, 0.391], ["Ga", 0.3333, 0.6667, 0.391], ["Ga", 0.3333, 0.1667, 0.391], ["Ga", 0.5, 0.5, 0.391], ["Ga", 0.6667, 0.8333, 0.391], ["Ga", 0.5, 0.0, 0.391], ["Ga", 0.6667, 0.3333, 0.391], ["Ga", 0.8333, 0.6667, 0.391], ["Ga", 0.8333, 0.1667, 0.391], ["N", 0.1667, 0.6667, 0.3768], ["N", 0.3333, 1.0, 0.3768], ["N", 0.1667, 0.1667, 0.3768], ["N", 0.3333, 0.5, 0.3768], ["N", 0.5, 0.8333, 0.3768], ["N", 0.5, 0.3333, 0.3768], ["N", 0.6667, 0.6667, 0.3768], ["N", 0.8333, 1.0, 0.3768], ["N", 0.6667, 0.1667, 0.3768], ["N", 0.8333, 0.5, 0.3768], ["N", 0.0, 0.8333, 0.3768], ["N", 1.0, 0.3333, 0.3768], ["H", 0.3333, 1.0, 0.3543], ["H", 0.1667, 0.1667, 0.3543], ["H", 0.3333, 0.5, 0.3543], ["H", 0.5, 0.8333, 0.3543], ["H", 0.6667, 0.6667, 0.3543], ["H", 0.6667, 0.1667, 0.3543], ["H", 0.8333, 0.5, 0.3543], ["H", 0.0, 0.8333, 0.3543], ["H", 1.0, 0.3333, 0.3543], ["Ga", 0.001, 0.4975, 0.0024], ["Ga", 0.1642, 0.8256, 0.9997], ["Ga", 0.0038, 0.9973, 0.0016], ["Ga", 0.1651, 0.3306, 0.0007], ["Ga", 0.3313, 0.6627, 0.0021], ["Ga", 0.3372, 0.1684, 0.0002], ["Ga", 0.5082, 0.5034, 0.9974], ["Ga", 0.6693, 0.8336, 0.001], ["Ga", 0.5001, 1.0, 0.9991], ["Ga", 0.6721, 0.3353, 0.9982], ["Ga", 0.8361, 0.6687, 0.0007], ["Ga", 0.8328, 0.1623, 0.9995], ["N", 0.1673, 0.6629, 0.0157], ["N", 0.3327, 0.9978, 0.0136], ["N", 0.17, 0.1687, 0.0146], ["N", 0.3366, 0.4968, 0.0131], ["N", 0.4994, 0.8315, 0.0136], ["N", 0.5059, 0.3364, 0.013], ["N", 0.6681, 0.6668, 0.0145], ["N", 0.8354, 0.9982, 0.0146], ["N", 0.6673, 0.1666, 0.0136], ["N", 0.8353, 0.5008, 0.0143], ["N", 0.0014, 0.8303, 0.0153], ["N", 0.9992, 0.329, 0.0146], ["Ga", 0.1667, 0.6668, 0.0582], ["Ga", 0.3333, 0.9996, 0.0569], ["Ga", 0.1674, 0.1671, 0.0576], ["Ga", 0.3343, 0.4991, 0.057], ["Ga", 0.5003, 0.8338, 0.0573], ["Ga", 0.5013, 0.3342, 0.0566], ["Ga", 0.6666, 0.6663, 0.0574], ["Ga", 0.8337, 1.0, 0.0576], ["Ga", 0.6667, 0.167, 0.0568], ["Ga", 0.833, 0.4999, 0.0574], ["Ga", 0.0002, 0.8326, 0.0578], ["Ga", 0.9997, 0.3322, 0.0577], ["N", 0.0, 0.5, 0.0716], ["N", 0.1667, 0.8333, 0.0716], ["N", 0.0, 0.0, 0.0716], ["N", 0.1667, 0.3333, 0.0716], ["N", 0.3333, 0.6667, 0.0716], ["N", 0.3333, 0.1667, 0.0716], ["N", 0.5, 0.5, 0.0716], ["N", 0.6667, 0.8333, 0.0716], ["N", 0.5, 0.0, 0.0716], ["N", 0.6667, 0.3333, 0.0716], ["N", 0.8333, 0.6667, 0.0716], ["N", 0.8333, 0.1667, 0.0716], ["Ga", 0.0, 0.5, 0.1149], ["Ga", 0.1667, 0.8333, 0.1149], ["Ga", 0.0, 0.0, 0.1149], ["Ga", 0.1667, 0.3333, 0.1149], ["Ga", 0.3333, 0.6667, 0.1149], ["Ga", 0.3333, 0.1667, 0.1149], ["Ga", 0.5, 0.5, 0.1149], ["Ga", 0.6667, 0.8333, 0.1149], ["Ga", 0.5, 0.0, 0.1149], ["Ga", 0.6667, 0.3333, 0.1149], ["Ga", 0.8333, 0.6667, 0.1149], ["Ga", 0.8333, 0.1667, 0.1149], ["N", 0.1667, 0.6667, 0.1291], ["N", 0.3333, 1.0, 0.1291], ["N", 0.1667, 0.1667, 0.1291], ["N", 0.3333, 0.5, 0.1291], ["N", 0.5, 0.8333, 0.1291], ["N", 0.5, 0.3333, 0.1291], ["N", 0.6667, 0.6667, 0.1291], ["N", 0.8333, 1.0, 0.1291], ["N", 0.6667, 0.1667, 0.1291], ["N", 0.8333, 0.5, 0.1291], ["N", 0.0, 0.8333, 0.1291], ["N", 1.0, 0.3333, 0.1291], ["Ga", 0.1667, 0.6667, 0.1724], ["Ga", 0.3333, 1.0, 0.1724], ["Ga", 0.1667, 0.1667, 0.1724], ["Ga", 0.3333, 0.5, 0.1724], ["Ga", 0.5, 0.8333, 0.1724], ["Ga", 0.5, 0.3333, 0.1724], ["Ga", 0.6667, 0.6667, 0.1724], ["Ga", 0.8333, 1.0, 0.1724], ["Ga", 0.6667, 0.1667, 0.1724], ["Ga", 0.8333, 0.5, 0.1724], ["Ga", 0.0, 0.8333, 0.1724], ["Ga", 1.0, 0.3333, 0.1724], ["N", 0.0, 0.5, 0.1866], ["N", 0.1667, 0.8333, 0.1866], ["N", 0.0, 0.0, 0.1866], ["N", 0.1667, 0.3333, 0.1866], ["N", 0.3333, 0.6667, 0.1866], ["N", 0.3333, 0.1667, 0.1866], ["N", 0.5, 0.5, 0.1866], ["N", 0.6667, 0.8333, 0.1866], ["N", 0.5, 0.0, 0.1866], ["N", 0.6667, 0.3333, 0.1866], ["N", 0.8333, 0.6667, 0.1866], ["N", 0.8333, 0.1667, 0.1866], ["Ga", 0.0, 0.5, 0.2299], ["Ga", 0.1667, 0.8333, 0.2299], ["Ga", 0.0, 0.0, 0.2299], ["Ga", 0.1667, 0.3333, 0.2299], ["Ga", 0.3333, 0.6667, 0.2299], ["Ga", 0.3333, 0.1667, 0.2299], ["Ga", 0.5, 0.5, 0.2299], ["Ga", 0.6667, 0.8333, 0.2299], ["Ga", 0.5, 0.0, 0.2299], ["Ga", 0.6667, 0.3333, 0.2299], ["Ga", 0.8333, 0.6667, 0.2299], ["Ga", 0.8333, 0.1667, 0.2299], ["N", 0.1667, 0.6667, 0.2441], ["N", 0.3333, 1.0, 0.2441], ["N", 0.1667, 0.1667, 0.2441], ["N", 0.3333, 0.5, 0.2441], ["N", 0.5, 0.8333, 0.2441], ["N", 0.5, 0.3333, 0.2441], ["N", 0.6667, 0.6667, 0.2441], ["N", 0.8333, 1.0, 0.2441], ["N", 0.6667, 0.1667, 0.2441], ["N", 0.8333, 0.5, 0.2441], ["N", 0.0, 0.8333, 0.2441], ["N", 1.0, 0.3333, 0.2441], ["H", 0.3333, 1.0, 0.2666], ["H", 0.1667, 0.1667, 0.2666], ["H", 0.3333, 0.5, 0.2666], ["H", 0.5, 0.8333, 0.2666], ["H", 0.6667, 0.6667, 0.2666], ["H", 0.6667, 0.1667, 0.2666], ["H", 0.8333, 0.5, 0.2666], ["H", 0.0, 0.8333, 0.2666], ["H", 1.0, 0.3333, 0.2666], ["O", 0.3389, 0.177, 0.9597], ["O", 0.7478, 0.8996, 0.8437], ["O", 0.002, 0.8346, 0.8352], ["Ta", 0.2089, 0.3332, 0.8221], ["Y", 0.8498, 0.0085, 0.6908], ["Y", 0.0967, 0.4543, 0.6928], ["O", 0.077, 0.3342, 0.8536], ["O", 0.3721, 0.7068, 0.7645], ["Ta", 0.3847, 0.1132, 0.7491], ["Ta", 0.0577, 0.9446, 0.8007], ["Y", 0.6581, 0.16, 0.6839], ["O", 0.7813, 0.5368, 0.7801], ["O", 0.3085, 0.6423, 0.9598], ["O", 0.7517, 0.5989, 0.9017], ["O", 0.5045, 0.5208, 0.6614], ["O", 0.1575, 0.3435, 0.9574], ["O", 0.8302, 0.145, 0.9593], ["O", 0.994, 0.5366, 0.6615], ["O", 0.4424, 0.2867, 0.8953], ["Y", 0.5542, 0.4526, 0.8019], ["Y", 0.8604, 0.0881, 0.8166], ["O", 0.5116, 0.9965, 0.9584], ["O", 0.4656, 0.5355, 0.7225], ["Ta", 0.8931, 0.3218, 0.8721], ["Ta", 0.3902, 0.9185, 0.8748], ["Ta", 0.3213, 0.8278, 0.6857], ["O", 0.6865, 0.8604, 0.6602], ["O", 0.2465, 0.9484, 0.8908], ["O", 0.4125, 0.9792, 0.7709], ["O", 0.8425, 0.8653, 0.9114], ["O", 0.8118, 0.2983, 0.7882], ["O", 0.9079, 0.9533, 0.7855], ["Y", 0.8193, 0.7785, 0.8644], ["Y", 0.8677, 0.524, 0.9319], ["Y", 0.1927, 0.9838, 0.9372], ["O", 0.9992, 0.9987, 0.6608], ["O", 0.964, 0.4991, 0.8457], ["O", 0.2253, 0.0843, 0.7776], ["Y", 0.4843, 0.3616, 0.6919], ["Ta", 0.8843, 0.4753, 0.8057], ["O", 0.5574, 0.6906, 0.9074], ["O", 0.8201, 0.6626, 0.9595], ["O", 0.1497, 0.8013, 0.9601], ["O", 0.3383, 0.6894, 0.6622], ["O", 0.5265, 0.2565, 0.7759], ["Y", 0.1661, 0.0272, 0.6894], ["O", 0.0376, 0.4934, 0.904], ["O", 0.0273, 0.9993, 0.962], ["O", 0.4289, 0.0711, 0.8475], ["Y", 0.5472, 0.7537, 0.822], ["O", 0.0113, 0.49, 0.9613], ["O", 0.3082, 0.2124, 0.7254], ["O", 0.5484, 0.9918, 0.8986], ["O", 0.3721, 0.322, 0.8365], ["Y", 0.3501, 0.3418, 0.9302], ["O", 0.2827, 0.9472, 0.7202], ["Y", 0.1959, 0.7539, 0.7552], ["O", 0.8195, 0.6576, 0.6602], ["O", 0.7579, 0.3515, 0.8943], ["O", 0.0183, 0.0452, 0.721], ["Y", 0.7347, 0.341, 0.7447], ["Y", 0.1324, 0.207, 0.7517], ["O", 0.7055, 0.3472, 0.9575], ["O", 0.7728, 0.1945, 0.8444], ["Ta", 0.1624, 0.4986, 0.9368], ["O", 0.737, 0.1112, 0.7256], ["O", 0.1572, 0.1414, 0.9083], ["O", 0.539, 0.2027, 0.7202], ["Y", 0.6038, 0.9203, 0.7493], ["Y", 0.9527, 0.0828, 0.9288], ["O", 0.1099, 0.1139, 0.8313], ["O", 0.3845, 0.794, 0.8449], ["O", 0.1911, 0.4254, 0.7376], ["O", 0.1985, 0.6734, 0.7113], ["Y", 0.2148, 0.5757, 0.8659], ["O", 0.0504, 0.5743, 0.786], ["O", 0.3147, 0.5316, 0.8285], ["O", 0.3284, 0.3835, 0.7823], ["O", 0.4792, 0.8573, 0.7091], ["O", 0.1882, 0.8568, 0.6627], ["O", 0.6786, 0.3751, 0.8283], ["O", 0.6744, 0.3584, 0.6652], ["O", 0.8727, 0.1941, 0.9014], ["Y", 0.8216, 0.721, 0.7461], ["O", 0.711, 0.8212, 0.7241], ["O", 0.5265, 0.5223, 0.956], ["O", 0.6452, 0.9791, 0.7976], ["O", 0.342, 0.1852, 0.6632], ["Ta", 0.3724, 0.5407, 0.7558], ["O", 0.8381, 0.1713, 0.6631], ["Y", 0.267, 0.1349, 0.8671], ["Y", 0.4765, 0.81, 0.9324], ["Ta", 0.8601, 0.5586, 0.6879], ["O", 0.6622, 0.8195, 0.9596], ["O", 0.9628, 0.7099, 0.7139], ["Y", 0.6813, 0.1689, 0.9318], ["O", 0.0605, 0.2617, 0.7938], ["O", 0.4752, 0.9903, 0.6617], ["O", 0.3029, 0.7451, 0.9001], ["O", 0.5608, 0.6388, 0.7805], ["O", 0.1659, 0.3537, 0.6644], ["O", 0.7054, 0.5054, 0.718], ["O", 0.8851, 0.4083, 0.7102], ["Ta", 0.6951, 0.7007, 0.9324], ["Y", 0.5368, 0.7014, 0.6869], ["O", 0.0379, 0.8091, 0.7729], ["Y", 0.6178, 0.425, 0.8707], ["Y", 0.5811, 0.1406, 0.8108], ["O", 0.2653, 0.4733, 0.9062], ["O", 0.6335, 0.6056, 0.8418]]}, "structure_after_r2scan": {"lattice_angstrom": [[9.567, 5.524, 0.0], [-9.567, 5.524, 0.0], [0.0, 0.0, 45.19]], "sites_fractional": [["Ga", 0.9962, 0.5031, 0.6204], ["Ga", 0.166, 0.8362, 0.6204], ["Ga", 0.9999, 0.0034, 0.6209], ["Ga", 0.1676, 0.3368, 0.6233], ["Ga", 0.334, 0.6681, 0.6183], ["Ga", 0.3319, 0.1694, 0.6219], ["Ga", 0.4997, 0.5031, 0.6206], ["Ga", 0.6688, 0.839, 0.6199], ["Ga", 0.4943, 0.9986, 0.6212], ["Ga", 0.6655, 0.3395, 0.6222], ["Ga", 0.831, 0.6703, 0.6197], ["Ga", 0.8382, 0.1703, 0.6227], ["N", 0.1653, 0.6687, 0.6068], ["N", 0.3318, 0.0029, 0.6066], ["N", 0.1668, 0.1708, 0.6072], ["N", 0.3326, 0.5012, 0.6064], ["N", 0.5007, 0.8372, 0.606], ["N", 0.4993, 0.3352, 0.6071], ["N", 0.6657, 0.6704, 0.6061], ["N", 0.8351, 0.0054, 0.6064], ["N", 0.6662, 0.1692, 0.6094], ["N", 0.8301, 0.502, 0.6062], ["N", 0.9999, 0.8355, 0.6067], ["N", 0.0002, 0.3376, 0.6075], ["Ga", 0.1661, 0.6669, 0.5634], ["Ga", 0.3333, 0.0009, 0.5636], ["Ga", 0.167, 0.1677, 0.5641], ["Ga", 0.3328, 0.4991, 0.5635], ["Ga", 0.5006, 0.8344, 0.5631], ["Ga", 0.4999, 0.3333, 0.5639], ["Ga", 0.6663, 0.667, 0.5633], ["Ga", 0.8339, 0.0012, 0.5635], ["Ga", 0.667, 0.1672, 0.5647], ["Ga", 0.8326, 0.4998, 0.5633], ["Ga", 0.0001, 0.8339, 0.5635], ["Ga", 0.0004, 0.3335, 0.5642], ["N", 0.0, 0.5, 0.5493], ["N", 0.1667, 0.8333, 0.5493], ["N", 0.0, 0.0, 0.5493], ["N", 0.1667, 0.3333, 0.5493], ["N", 0.3333, 0.6667, 0.5493], ["N", 0.3333, 0.1667, 0.5493], ["N", 0.5, 0.5, 0.5493], ["N", 0.6667, 0.8333, 0.5493], ["N", 0.5, 0.0, 0.5493], ["N", 0.6667, 0.3333, 0.5493], ["N", 0.8333, 0.6667, 0.5493], ["N", 0.8333, 0.1667, 0.5493], ["Ga", 0.0, 0.5, 0.5059], ["Ga", 0.1667, 0.8333, 0.5059], ["Ga", 0.0, 0.0, 0.5059], ["Ga", 0.1667, 0.3333, 0.5059], ["Ga", 0.3333, 0.6667, 0.5059], ["Ga", 0.3333, 0.1667, 0.5059], ["Ga", 0.5, 0.5, 0.5059], ["Ga", 0.6667, 0.8333, 0.5059], ["Ga", 0.5, 0.0, 0.5059], ["Ga", 0.6667, 0.3333, 0.5059], ["Ga", 0.8333, 0.6667, 0.5059], ["Ga", 0.8333, 0.1667, 0.5059], ["N", 0.1667, 0.6667, 0.4918], ["N", 0.3333, 1.0, 0.4918], ["N", 0.1667, 0.1667, 0.4918], ["N", 0.3333, 0.5, 0.4918], ["N", 0.5, 0.8333, 0.4918], ["N", 0.5, 0.3333, 0.4918], ["N", 0.6667, 0.6667, 0.4918], ["N", 0.8333, 1.0, 0.4918], ["N", 0.6667, 0.1667, 0.4918], ["N", 0.8333, 0.5, 0.4918], ["N", 0.0, 0.8333, 0.4918], ["N", 1.0, 0.3333, 0.4918], ["Ga", 0.1667, 0.6667, 0.4485], ["Ga", 0.3333, 1.0, 0.4485], ["Ga", 0.1667, 0.1667, 0.4485], ["Ga", 0.3333, 0.5, 0.4485], ["Ga", 0.5, 0.8333, 0.4485], ["Ga", 0.5, 0.3333, 0.4485], ["Ga", 0.6667, 0.6667, 0.4485], ["Ga", 0.8333, 1.0, 0.4485], ["Ga", 0.6667, 0.1667, 0.4485], ["Ga", 0.8333, 0.5, 0.4485], ["Ga", 0.0, 0.8333, 0.4485], ["Ga", 1.0, 0.3333, 0.4485], ["N", 0.0, 0.5, 0.4343], ["N", 0.1667, 0.8333, 0.4343], ["N", 0.0, 0.0, 0.4343], ["N", 0.1667, 0.3333, 0.4343], ["N", 0.3333, 0.6667, 0.4343], ["N", 0.3333, 0.1667, 0.4343], ["N", 0.5, 0.5, 0.4343], ["N", 0.6667, 0.8333, 0.4343], ["N", 0.5, 0.0, 0.4343], ["N", 0.6667, 0.3333, 0.4343], ["N", 0.8333, 0.6667, 0.4343], ["N", 0.8333, 0.1667, 0.4343], ["Ga", 0.0, 0.5, 0.391], ["Ga", 0.1667, 0.8333, 0.391], ["Ga", 0.0, 0.0, 0.391], ["Ga", 0.1667, 0.3333, 0.391], ["Ga", 0.3333, 0.6667, 0.391], ["Ga", 0.3333, 0.1667, 0.391], ["Ga", 0.5, 0.5, 0.391], ["Ga", 0.6667, 0.8333, 0.391], ["Ga", 0.5, 0.0, 0.391], ["Ga", 0.6667, 0.3333, 0.391], ["Ga", 0.8333, 0.6667, 0.391], ["Ga", 0.8333, 0.1667, 0.391], ["N", 0.1667, 0.6667, 0.3768], ["N", 0.3333, 1.0, 0.3768], ["N", 0.1667, 0.1667, 0.3768], ["N", 0.3333, 0.5, 0.3768], ["N", 0.5, 0.8333, 0.3768], ["N", 0.5, 0.3333, 0.3768], ["N", 0.6667, 0.6667, 0.3768], ["N", 0.8333, 1.0, 0.3768], ["N", 0.6667, 0.1667, 0.3768], ["N", 0.8333, 0.5, 0.3768], ["N", 0.0, 0.8333, 0.3768], ["N", 1.0, 0.3333, 0.3768], ["H", 0.3333, 1.0, 0.3543], ["H", 0.1667, 0.1667, 0.3543], ["H", 0.3333, 0.5, 0.3543], ["H", 0.5, 0.8333, 0.3543], ["H", 0.6667, 0.6667, 0.3543], ["H", 0.6667, 0.1667, 0.3543], ["H", 0.8333, 0.5, 0.3543], ["H", 0.0, 0.8333, 0.3543], ["H", 1.0, 0.3333, 0.3543], ["Ga", 0.0008, 0.4971, 0.0018], ["Ga", 0.1648, 0.8249, 0.9999], ["Ga", 0.0026, 0.9957, 0.0016], ["Ga", 0.1641, 0.3296, 0.0005], ["Ga", 0.3304, 0.6604, 0.002], ["Ga", 0.3357, 0.1665, 0.0], ["Ga", 0.5066, 0.5009, 0.9974], ["Ga", 0.6686, 0.8318, 0.0006], ["Ga", 0.499, 0.9974, 0.9991], ["Ga", 0.6707, 0.3321, 0.9981], ["Ga", 0.8354, 0.6664, 0.0], ["Ga", 0.8322, 0.161, 0.999], ["N", 0.167, 0.6613, 0.0156], ["N", 0.3329, 0.9973, 0.0137], ["N", 0.1687, 0.1673, 0.0145], ["N", 0.3359, 0.4949, 0.0132], ["N", 0.499, 0.8293, 0.0135], ["N", 0.505, 0.3345, 0.0128], ["N", 0.6677, 0.665, 0.0141], ["N", 0.8342, 0.9969, 0.0144], ["N", 0.6668, 0.1643, 0.0135], ["N", 0.8344, 0.4987, 0.0139], ["N", 0.0004, 0.8284, 0.0152], ["N", 0.9982, 0.3283, 0.0142], ["Ga", 0.1666, 0.6665, 0.0582], ["Ga", 0.3334, 0.9997, 0.0569], ["Ga", 0.1672, 0.167, 0.0576], ["Ga", 0.3342, 0.4989, 0.0571], ["Ga", 0.5001, 0.8335, 0.0573], ["Ga", 0.5012, 0.334, 0.0565], ["Ga", 0.6667, 0.6662, 0.0572], ["Ga", 0.8334, 0.9999, 0.0574], ["Ga", 0.6667, 0.1667, 0.0568], ["Ga", 0.8329, 0.4998, 0.0572], ["Ga", 0.9999, 0.8323, 0.0577], ["Ga", 0.9995, 0.3322, 0.0575], ["N", 0.0, 0.5, 0.0716], ["N", 0.1667, 0.8333, 0.0716], ["N", 0.0, 0.0, 0.0716], ["N", 0.1667, 0.3333, 0.0716], ["N", 0.3333, 0.6667, 0.0716], ["N", 0.3333, 0.1667, 0.0716], ["N", 0.5, 0.5, 0.0716], ["N", 0.6667, 0.8333, 0.0716], ["N", 0.5, 0.0, 0.0716], ["N", 0.6667, 0.3333, 0.0716], ["N", 0.8333, 0.6667, 0.0716], ["N", 0.8333, 0.1667, 0.0716], ["Ga", 0.0, 0.5, 0.1149], ["Ga", 0.1667, 0.8333, 0.1149], ["Ga", 0.0, 0.0, 0.1149], ["Ga", 0.1667, 0.3333, 0.1149], ["Ga", 0.3333, 0.6667, 0.1149], ["Ga", 0.3333, 0.1667, 0.1149], ["Ga", 0.5, 0.5, 0.1149], ["Ga", 0.6667, 0.8333, 0.1149], ["Ga", 0.5, 0.0, 0.1149], ["Ga", 0.6667, 0.3333, 0.1149], ["Ga", 0.8333, 0.6667, 0.1149], ["Ga", 0.8333, 0.1667, 0.1149], ["N", 0.1667, 0.6667, 0.1291], ["N", 0.3333, 1.0, 0.1291], ["N", 0.1667, 0.1667, 0.1291], ["N", 0.3333, 0.5, 0.1291], ["N", 0.5, 0.8333, 0.1291], ["N", 0.5, 0.3333, 0.1291], ["N", 0.6667, 0.6667, 0.1291], ["N", 0.8333, 1.0, 0.1291], ["N", 0.6667, 0.1667, 0.1291], ["N", 0.8333, 0.5, 0.1291], ["N", 0.0, 0.8333, 0.1291], ["N", 1.0, 0.3333, 0.1291], ["Ga", 0.1667, 0.6667, 0.1724], ["Ga", 0.3333, 1.0, 0.1724], ["Ga", 0.1667, 0.1667, 0.1724], ["Ga", 0.3333, 0.5, 0.1724], ["Ga", 0.5, 0.8333, 0.1724], ["Ga", 0.5, 0.3333, 0.1724], ["Ga", 0.6667, 0.6667, 0.1724], ["Ga", 0.8333, 1.0, 0.1724], ["Ga", 0.6667, 0.1667, 0.1724], ["Ga", 0.8333, 0.5, 0.1724], ["Ga", 0.0, 0.8333, 0.1724], ["Ga", 1.0, 0.3333, 0.1724], ["N", 0.0, 0.5, 0.1866], ["N", 0.1667, 0.8333, 0.1866], ["N", 0.0, 0.0, 0.1866], ["N", 0.1667, 0.3333, 0.1866], ["N", 0.3333, 0.6667, 0.1866], ["N", 0.3333, 0.1667, 0.1866], ["N", 0.5, 0.5, 0.1866], ["N", 0.6667, 0.8333, 0.1866], ["N", 0.5, 0.0, 0.1866], ["N", 0.6667, 0.3333, 0.1866], ["N", 0.8333, 0.6667, 0.1866], ["N", 0.8333, 0.1667, 0.1866], ["Ga", 0.0, 0.5, 0.2299], ["Ga", 0.1667, 0.8333, 0.2299], ["Ga", 0.0, 0.0, 0.2299], ["Ga", 0.1667, 0.3333, 0.2299], ["Ga", 0.3333, 0.6667, 0.2299], ["Ga", 0.3333, 0.1667, 0.2299], ["Ga", 0.5, 0.5, 0.2299], ["Ga", 0.6667, 0.8333, 0.2299], ["Ga", 0.5, 0.0, 0.2299], ["Ga", 0.6667, 0.3333, 0.2299], ["Ga", 0.8333, 0.6667, 0.2299], ["Ga", 0.8333, 0.1667, 0.2299], ["N", 0.1667, 0.6667, 0.2441], ["N", 0.3333, 1.0, 0.2441], ["N", 0.1667, 0.1667, 0.2441], ["N", 0.3333, 0.5, 0.2441], ["N", 0.5, 0.8333, 0.2441], ["N", 0.5, 0.3333, 0.2441], ["N", 0.6667, 0.6667, 0.2441], ["N", 0.8333, 1.0, 0.2441], ["N", 0.6667, 0.1667, 0.2441], ["N", 0.8333, 0.5, 0.2441], ["N", 0.0, 0.8333, 0.2441], ["N", 1.0, 0.3333, 0.2441], ["H", 0.3333, 1.0, 0.2666], ["H", 0.1667, 0.1667, 0.2666], ["H", 0.3333, 0.5, 0.2666], ["H", 0.5, 0.8333, 0.2666], ["H", 0.6667, 0.6667, 0.2666], ["H", 0.6667, 0.1667, 0.2666], ["H", 0.8333, 0.5, 0.2666], ["H", 0.0, 0.8333, 0.2666], ["H", 1.0, 0.3333, 0.2666], ["O", 0.3321, 0.1721, 0.9595], ["O", 0.7352, 0.8797, 0.845], ["O", 0.9871, 0.8071, 0.8356], ["Ta", 0.1893, 0.3117, 0.8218], ["Y", 0.8346, 0.986, 0.6917], ["Y", 0.0603, 0.4103, 0.6923], ["O", 0.0591, 0.311, 0.8538], ["O", 0.3246, 0.674, 0.7611], ["Ta", 0.3715, 0.0925, 0.7489], ["Ta", 0.0467, 0.9214, 0.8019], ["Y", 0.6603, 0.1569, 0.6859], ["O", 0.7596, 0.528, 0.7808], ["O", 0.3076, 0.6367, 0.9599], ["O", 0.7355, 0.5812, 0.9019], ["O", 0.5, 0.5077, 0.661], ["O", 0.156, 0.3437, 0.9574], ["O", 0.8277, 0.143, 0.9586], ["O", 0.973, 0.5101, 0.6613], ["O", 0.4284, 0.2699, 0.8953], ["Y", 0.531, 0.4377, 0.8018], ["Y", 0.8421, 0.0617, 0.8175], ["O", 0.508, 0.9891, 0.9584], ["O", 0.4335, 0.5114, 0.7223], ["Ta", 0.8782, 0.3017, 0.8717], ["Ta", 0.3692, 0.8988, 0.8751], ["Ta", 0.3159, 0.8099, 0.6846], ["O", 0.6763, 0.8472, 0.6603], ["O", 0.2262, 0.9292, 0.8908], ["O", 0.4386, 0.9859, 0.7687], ["O", 0.8397, 0.8508, 0.9114], ["O", 0.7788, 0.2802, 0.7866], ["O", 0.8975, 0.93, 0.7854], ["Y", 0.8068, 0.7589, 0.8651], ["Y", 0.8563, 0.509, 0.9312], ["Y", 0.1844, 0.9777, 0.9374], ["O", 0.9966, 0.9965, 0.6611], ["O", 0.9489, 0.4785, 0.8444], ["O", 0.2148, 0.0572, 0.7776], ["Y", 0.4641, 0.3445, 0.6919], ["Ta", 0.8578, 0.4542, 0.8056], ["O", 0.5532, 0.6855, 0.907], ["O", 0.8166, 0.6533, 0.9589], ["O", 0.1555, 0.8032, 0.9604], ["O", 0.3486, 0.691, 0.6595], ["O", 0.5038, 0.2476, 0.7752], ["Y", 0.1571, 0.0065, 0.6891], ["O", 0.0229, 0.47, 0.9033], ["O", 0.0201, 0.993, 0.962], ["O", 0.4079, 0.0465, 0.8467], ["Y", 0.5306, 0.7341, 0.8238], ["O", 0.0103, 0.492, 0.9605], ["O", 0.2847, 0.1849, 0.7245], ["O", 0.5286, 0.9783, 0.8985], ["O", 0.3537, 0.3039, 0.8364], ["Y", 0.3401, 0.3334, 0.9297], ["O", 0.2696, 0.9225, 0.7207], ["Y", 0.1439, 0.7034, 0.7486], ["O", 0.8244, 0.6564, 0.6605], ["O", 0.7451, 0.336, 0.8936], ["O", 0.9923, 0.9871, 0.7235], ["Y", 0.7079, 0.3498, 0.7457], ["Y", 0.1087, 0.1712, 0.7522], ["O", 0.6989, 0.3368, 0.9573], ["O", 0.7601, 0.1811, 0.8427], ["Ta", 0.1599, 0.4964, 0.9362], ["O", 0.728, 0.073, 0.7229], ["O", 0.1465, 0.1334, 0.9081], ["O", 0.5258, 0.1924, 0.7197], ["Y", 0.585, 0.8981, 0.7499], ["Y", 0.9405, 0.0691, 0.9283], ["O", 0.0968, 0.0897, 0.8306], ["O", 0.3649, 0.771, 0.8461], ["O", 0.1563, 0.385, 0.7369], ["O", 0.1819, 0.641, 0.7052], ["Y", 0.1968, 0.5561, 0.8657], ["O", 0.0121, 0.5379, 0.7817], ["O", 0.292, 0.5097, 0.8279], ["O", 0.3004, 0.357, 0.782], ["O", 0.462, 0.8308, 0.7099], ["O", 0.1834, 0.8456, 0.662], ["O", 0.657, 0.3569, 0.8277], ["O", 0.6673, 0.3531, 0.6644], ["O", 0.8474, 0.1644, 0.8994], ["Y", 0.8342, 0.7382, 0.7449], ["O", 0.6938, 0.7977, 0.7236], ["O", 0.5217, 0.5163, 0.9557], ["O", 0.6306, 0.9531, 0.7988], ["O", 0.3307, 0.1708, 0.6627], ["Ta", 0.3376, 0.514, 0.7553], ["O", 0.8433, 0.1699, 0.6641], ["Y", 0.2531, 0.1191, 0.8674], ["Y", 0.4695, 0.8022, 0.9323], ["Ta", 0.84, 0.536, 0.6867], ["O", 0.6604, 0.8157, 0.959], ["O", 0.9546, 0.6726, 0.7165], ["Y", 0.6717, 0.1573, 0.9314], ["O", 0.0374, 0.2328, 0.7941], ["O", 0.4744, 0.9844, 0.6626], ["O", 0.285, 0.724, 0.9014], ["O", 0.5189, 0.6184, 0.7815], ["O", 0.1663, 0.3542, 0.6631], ["O", 0.6858, 0.4992, 0.7156], ["O", 0.8453, 0.3739, 0.7094], ["Ta", 0.6869, 0.6895, 0.9326], ["Y", 0.5265, 0.683, 0.6876], ["O", 0.0296, 0.7906, 0.7734], ["Y", 0.6025, 0.4078, 0.8704], ["Y", 0.5661, 0.1233, 0.8096], ["O", 0.2571, 0.4624, 0.9055], ["O", 0.6169, 0.5883, 0.8419]]}, "definitions": "The barrier for holes is the channel's valence edge less the insulator's, and that for electrons is the insulator's conduction edge less the channel's. By our own rule, the glass's valence edge passes over one filled level for every 20 anions, which in oxides usually puts it 0.2 to 0.7 eV under the highest, and with nitrogen can put it further. Its conduction edge passes over up to as many empty levels that are spread over fewer than ten atoms.", "run_times": ["r²SCAN and HSE06 on the channel's crystal (4 atoms): 11 s on 16 vCPUs (Intel Xeon).", "melt, quench and vibrations of the glass with PET-MAD, 6 runs (101 atoms): 1,270 to 1,423 s each on 4 vCPUs (AMD EPYC).", "r²SCAN relaxation of the glass in the DFT code, 6 runs (101 atoms): 115 to 1,038 s each on 16 vCPUs (AMD EPYC, Intel Xeon).", "levels of the glass in the DFT code, once with HSE06 and twice with dielectric-dependent PBE0, 6 runs (101 atoms): 307 to 433 s each on 16 vCPUs (Intel Xeon).", "melt and quench of the insulator on the channel with PET-MAD, 10 runs (278 atoms): 794 to 2,081 s each on 16 vCPUs (AMD EPYC, Intel Xeon).", "r²SCAN relaxation of the stack in the DFT code, 10 runs (368 atoms): 452 to 675 s each on 16 vCPUs (AMD EPYC, Intel Xeon)."]}